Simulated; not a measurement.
{"formula": "Pt3Cu4Au", "space_group": "I4/mmm", "property": "plasma frequency and Fermi velocity", "method": {"name": "r²SCAN", "program": "The DFT code and BoltzTraP2 26.3.1", "known_error": "In our tests on 28 metals, its plasma frequencies missed the measured ones by 13% in the median and were mostly too high, most of all in the magnets Fe and FeSn, at 1.7 and 2.6 times the measured."}, "notes": ["BoltzTraP2 interpolated the bands from 1183 irreducible k-points. The sums over the Fermi surface are at 300 K, without spin–orbit coupling. The plasma frequency is Drude's, unscreened. All electrons are taken to have one mean free path λ, which isn't calculated. Correlations that make electrons heavier are left out."], "structure": {"cell": {"a": 3.939, "c": 14.119}, "sites": [["Pt", "2a", 0, 0, 0], ["Pt", "4e", 0, 0, 0.2492], ["Cu", "8g", 0, 0.5, 0.1267], ["Au", "2b", 0, 0, 0.5]], "relaxed_in": "r²SCAN", "starting_structure": "a calculated one from the Alexandria database"}, "values": {"plasma_frequency_eV": 5.08, "rms_fermi_velocity_1e5_m_per_s": 6.08, "resistivity_times_mean_free_path_1e-16_ohm_m2": 12.9, "lowest_plasma_frequency_eV": 4.72, "highest_plasma_frequency_eV": 5.25, "resistivity_times_mean_free_path_along_best_axis_1e-16_ohm_m2": 11.9, "resistivity_times_mean_free_path_along_worst_axis_1e-16_ohm_m2": 15.3}, "ground_state": {"method": "r²SCAN", "program": "dft", "energy_above_hull_meV_per_atom": 13, "magnetic_order": "none"}, "notes_on_the_results": {"notes": ["The plasma frequency is 5.25 eV in the ab plane and 4.72 along c, with a root mean square of 5.08. On their own k-mesh, these sums have 0.37 states per eV and atom at the Fermi level.", "The resistivity times λ is 11.9 × 10⁻¹⁶ Ω m² in the ab plane and 15.3 along c, with a harmonic mean of 12.9.", "The remaining notes are on the crystal's structure and ground state.", "Spin–orbit coupling takes the ground state's density of states at the Fermi level from 0.36 to 0.44 per eV per atom."]}, "run_times": {"this_property": ["r²SCAN single point with band energies, 2 runs (8 atoms, 400 k-points): 14 s (bands at 87 k-points) and 30 s (bands at 180 k-points) on 4 vCPUs (AMD EPYC).", "r²SCAN single point with band energies, 6 runs (8 atoms, 400 k-points): from 9 s (bands at 320 k-points) to 16 s (bands at 525 k-points) on 16 vCPUs (AMD EPYC), summing to 69 s.", "BoltzTraP2, band interpolation and Boltzmann transport, 4 runs (8 atoms, 9 bands): from 13 s (87 irreducible k-points) to 30 s (1,183 irreducible k-points) on 4 vCPUs (AMD EPYC), summing to 80 s.", "Together these used 27 vCPU-minutes."]}}